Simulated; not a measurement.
{"formula": "K2CrO4", "space_group": "Pnma", "property": "relaxed structure and ground state", "method": {"name": "vdW-DF-cx", "program": "VASP 6.6.1", "in_general": "The crystal is relaxed with density functional theory in VASP, a plane-wave PAW code, using vdW-DF-cx, a nonlocal van der Waals functional, with spin. DFT starts from a learned potential's guess (PET-MAD or PET-OMat) where that lies near the starting structure, and from the starting structure too where the guess goes far. A few collinear magnetic orders are tried wherever a moment survives, and the relaxation keeps the starting symmetry unless such an order lowers it. All this is at 0 K, for perfectly ordered crystals, without zero-point energy, spin–orbit coupling or a Hubbard U. VASP gives the energies, forces and stresses, and our own optimiser moves the atoms and the cell, with the stress corrected for the finite cutoff."}, "structure": {"cell": {"a": 7.657, "b": 5.875, "c": 10.377}, "sites": [["K", "4c", 0.0129, 0.25, 0.1963], ["K", "4c", 0.3366, 0.25, 0.9154], ["Cr", "4c", 0.2708, 0.25, 0.5781], ["O", "4c", 0.1992, 0.25, 0.4276], ["O", "4c", 0.4855, 0.25, 0.5811], ["O", "8d", 0.1954, 0.0211, 0.6514]], "relaxed_in": "vdW-DF-cx", "starting_structure": "a measured one from the Crystallography Open Database", "before_relaxation": {"space_group": "Pnma", "cell": {"a": 7.663, "b": 5.922, "c": 10.388}, "sites": [["K", "4c", 0.0111, 0.25, 0.1998], ["K", "4c", 0.3346, 0.25, 0.9145], ["Cr", "4c", 0.271, 0.25, 0.5794], ["O", "4c", 0.1976, 0.25, 0.43], ["O", "4c", 0.4845, 0.25, 0.58], ["O", "8d", 0.1978, 0.0233, 0.6529]]}}, "values": {"volume_Å3_per_atom": 16.67, "density_g_per_cm3": 2.76, "formation_energy_eV_per_atom": -2.122, "band_gap_eV": 3.0, "least_direct_gap_eV": 3.0, "magnetic_order": "none"}, "measured": ["Measured at an unlisted temperature: a = 7.663 Å, b = 5.922 Å and c = 10.388 Å (McGinnety, Acta Crystallographica B, 1972; COD 9007570). The relaxed volume is 1.0% smaller. In the measured cell, the relaxed fractional coordinates put every atom within 0.04 Å of its measured place."], "notes_on_the_results": {"notes": ["Relaxed K₂CrO₄: space group Pnma, 28 atoms in the primitive cell, 16.67 Å³ per atom, 2.76 g/cm³", "Neighbours: K1 has 9 O at 2.72 to 3.17 Å. K2 has 10 O at 2.69 to 3.24 Å [1 more O at 3.65 Å]. Cr has 4 O (1 at 1.64 and 3 at 1.65 Å) [CrO₄ tetrahedron]. O1 has 1 Cr at 1.65 Å and 5 K at 2.72 to 3.22 Å. O2 has 1 Cr at 1.64 Å and 4 K (1 at 2.69, 1 at 2.89 and 2 at 3.17 Å). O3 has 1 Cr at 1.65 Å and 5 K at 2.75 to 3.24 Å. The shortest K–Cr distance is 3.32 Å and K–K 3.83 Å.", "Formation energy: −2.122 eV per atom, from bcc K (space group Im-3m), antiferromagnetic bcc Cr (space group Im-3m) and O₂ molecules.", "Magnetism: no moments survive from a start with parallel spins.", "Band gap (vdW-DF-cx): 3.00 eV, direct, at Γ."]}, "run_times": {"this_calculation": ["The learned potential PET-OMat, first guess at the structure, which DFT may not use (28 atoms): 11 s on 4 vCPUs (AMD EPYC).", "VASP, vdW-DF-cx single point, 2 runs (28 atoms): 2.5 min (12 k-points, spin-polarised, light settings) and 3.2 min (54 k-points) on 32 vCPUs.", "The learned potential PET-OMat, finite-difference Hessian to precondition DFT's relaxation (28 atoms): 10 s on 4 vCPUs (AMD EPYC).", "VASP, vdW-DF-cx relaxation (28 atoms, 12 k-points, 4 steps): 5.8 min on 32 vCPUs (AMD EPYC).", "VASP, vdW-DF-cx single point with band energies (28 atoms, 24 k-points, bands at 72 k-points): 10 min on 32 vCPUs (AMD EPYC).", "Together these used 12 vCPU-hours."]}}